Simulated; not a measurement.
{"material": "BaGe on InAs(001)", "family": "metallic compounds on III–V and II–VI semiconductors", "design": {"semiconductor": "InAs", "face": "(001)", "contact": "BaGe"}, "name": "BaGe on InAs(001)", "semiconductor": "InAs", "semiconductor_face": "(001)", "contact": "BaGe", "contact_structure": "relaxed from COD 2311050", "contact_space_group": "Cmcm", "spin": "none, so any magnetic order is left out", "terminating_element": null, "segregated_element": null, "method": "Periodic cells of alternating semiconductor and contact, each with two interfaces and its own orientation of the contact, which takes the strain. The learned potential PET-MAD chose each cell's endings and arrangement. Our DFT code then relaxed all but the semiconductor's middle in r²SCAN (PAW, 480 eV). A barrier joins r²SCAN's Fermi level to the bulk's HSE06 band edges through the electrostatic potential in that middle, with spin–orbit coupling in the valence edge. It and the interface energy are means of the cell's two interfaces. The interface energy is against the bulk semiconductor and the strained contact, whose strain energy is the learned potential's, at the chemical potentials given, which are in the middle of any range that is left free, and against the pure element for any added atoms. That with no reservoir has each cell at the potentials that favour it least, of those that the two crystals allow. A relaxation has settled once its forces are under 0.12 eV/Å and the next step promises under 0.03 eV, or once they are under 0.35 eV/Å and two steps have gained under 0.03 eV.", "check_against_measurements": {"summary": "This method failed its comparison with measurements on such contacts. Against 47 published barriers of cleanly laid contacts on III–V crystals, nearly all pure metals and two on an antimony-covered face, it was 0.30 eV off (root mean square), and 0.19 eV too low on average. The difference between two contacts on one crystal was 0.22 eV off, which is worse than the 0.17 eV of predicting none, though the difference between two semiconductors under one metal did beat that. These compounds, the ordered alloys and interface energies are unchecked. So these values are this method's, and aren't known to be a real contact's.", "properties": {}}, "notes": ["arsenic's chemical potential is against its layers as r²SCAN relaxed them, which lie much further apart than in grey arsenic", "every interface is clean and at 0 K; the search lets the outer 3 to 4 Å of each crystal mix, which for a reactive metal can take up most or all of the contact, as that may be only 11 Å thick", "the search is short and can miss the lowest arrangement, and the barriers have no image lowering or band bending", "the k-mesh is shifted to leave out the zone's centre, so states at a band's very edge aren't sampled; a negative barrier means that the Fermi level lies in the band, and its size is rough", "VASP supplied the band edges' small steps from the k-mesh to the true extrema, and the spin–orbit shift"], "caution": "Some of these results are doubtful; see the notes after them.", "electron_barrier_eV": -0.66, "hole_barrier_eV": 0.91, "hse06_band_gap_eV": 0.25, "interface_energy_J_per_m2": -0.57, "interface_energy_with_no_reservoir_J_per_m2": 0.09, "values_are": "means over the cells", "cells_without_a_result": 0, "barrier_standard_error_eV": 0.16, "barrier_standard_error_is": "from these cells' scatter", "chemical_potentials_against_the_elements_eV": {"In": -0.39, "As": -0.39, "Ba": -0.72, "Ge": -0.72}, "cells": [{"contact_face": "(110)", "contact_strains_percent": [-5.8, -6.6], "area_angstrom2": 74.6, "formula": "As34Ba26Ge18In31", "electron_barrier_eV": -0.82, "hole_barrier_eV": 1.07, "interface_energy_J_per_m2": -0.72, "rough_electron_barriers_at_the_semiconductors_upper_and_lower_faces_from_the_field_in_its_middle_eV": [-1.02, -0.61], "k_mesh": [4, 2, 1], "largest_force_eV_per_angstrom": 0.053, "relaxation_settled": true, "thickest_mixed_layer_angstrom": 2.8, "contact_atoms": 44, "contact_atoms_over_3.6_angstrom_from_the_semiconductors": 30, "structure_from_the_learned_potential": {"lattice_angstrom": [[4.319, 4.319, 0.0], [-8.638, 8.638, 0.0], [-3.043, 5.232, 44.182]], "species": ["Ge", "Ge", "Ge", "Ba", "Ba", "Ba", "Ba", "Ba", "As", "As", "As", "In", "In", "Ba", "In", "Ba", "In", "As", "As", "As", "As", "In", "In", "In", "In", "As", "As", "As", "As", "In", "In", "In", "In", "As", "As", "As", "As", "In", "In", "In", "In", "As", "As", "As", "As", "In", "In", "In", "In", "As", "As", "As", "As", "In", "In", "In", "In", "As", "As", "As", "As", "In", "In", "In", "In", "As", "As", "As", "As", "Ba", "Ba", "In", "In", "In", "As", "As", "As", "Ba", "Ba", "Ba", "Ba", "Ba", "Ge", "Ge", "Ge", "Ge", "Ge", "Ge", "Ba", "Ba", "Ba", "Ba", "Ba", "Ba", "Ge", "Ge", "Ge", "Ge", "Ge", "Ge", "Ba", "Ba", "Ba", "Ba", "Ba", "Ba", "Ge", "Ge", "Ge"], "cartesian_positions_angstrom": [[0.454, 2.539, -17.957], [-5.381, 8.365, -17.929], [-2.461, 5.451, -17.774], [-3.318, 10.654, -16.321], [-0.33, 7.634, -16.233], [2.781, 4.578, -16.277], [-0.238, 3.613, -14.78], [-4.36, 7.71, -14.684], [-6.142, 10.484, -14.176], [1.417, 6.352, -13.83], [-1.644, 9.356, -13.774], [-3.194, 4.82, -13.335], [1.337, 2.058, -11.761], [-3.915, 10.786, -11.67], [-1.484, 1.962, -11.515], [-0.821, 6.621, -11.453], [-4.725, 6.473, -11.065], [-2.314, 4.121, -10.101], [-6.392, 8.686, -10.13], [2.139, 4.139, -10.126], [-2.106, 8.899, -9.818], [-0.069, 4.211, -8.507], [-8.598, 8.642, -8.492], [-4.309, 8.747, -8.332], [-0.007, 8.592, -8.263], [-0.006, 2.123, -6.918], [-0.007, 6.358, -6.897], [-4.297, 6.516, -6.879], [-4.326, 10.885, -6.852], [-6.478, 6.478, -5.344], [2.16, 2.16, -5.344], [-2.16, 2.16, -5.344], [-2.16, 6.478, -5.344], [-6.478, 8.638, -3.818], [2.16, 4.319, -3.818], [-2.16, 4.319, -3.818], [-2.16, 8.638, -3.818], [-4.319, 4.319, -2.29], [-4.319, 8.638, -2.29], [4.319, 4.319, -2.29], [0.0, 4.319, -2.29], [-4.319, 6.478, -0.764], [-4.319, 10.797, -0.764], [0.0, 2.16, -0.764], [0.0, 6.478, -0.764], [-2.16, 2.16, 0.764], [-2.16, 6.478, 0.764], [-6.478, 6.478, 0.764], [2.16, 2.16, 0.764], [-2.16, 4.319, 2.29], [-2.16, 8.638, 2.29], [-6.478, 8.638, 2.29], [2.16, 4.319, 2.29], [4.319, 4.319, 3.818], [0.0, 4.319, 3.818], [0.0, 8.638, 3.818], [-4.319, 8.638, 3.818], [0.0, 2.16, 5.344], [0.0, 6.478, 5.344], [-4.319, 6.478, 5.344], [-4.319, 10.797, 5.344], [-6.534, 6.474, 6.858], [2.21, 2.132, 6.92], [2.208, 6.59, 6.818], [-2.202, 6.298, 6.786], [-2.276, 8.6, 8.413], [2.272, 4.353, 8.452], [-2.042, 4.259, 8.55], [-6.276, 8.669, 8.62], [-0.023, 6.473, 9.514], [-4.399, 6.13, 9.646], [0.108, 0.584, 9.899], [-4.005, 9.309, 10.363], [1.297, 3.241, 10.754], [-4.693, 11.498, 11.744], [0.711, 5.37, 12.3], [-3.695, 7.503, 12.364], [-6.58, 8.94, 13.043], [-1.565, 3.363, 13.129], [-0.917, 7.12, 14.369], [-3.192, 9.933, 14.468], [2.39, 4.034, 14.591], [0.177, 1.966, 15.903], [-2.744, 4.83, 15.996], [-5.475, 7.819, 16.119], [-7.946, 8.177, 16.58], [-2.336, 2.379, 16.542], [-5.116, 5.344, 16.675], [-5.838, 10.372, 18.106], [-0.129, 4.558, 18.038], [-2.944, 7.466, 18.16], [-0.712, 1.084, 19.323], [-3.579, 3.95, 19.358], [-6.479, 6.862, 19.384], [1.475, 3.248, 20.863], [-1.405, 6.126, 20.868], [-4.321, 9.032, 20.896], [-6.777, 9.436, 21.493], [-0.977, 3.661, 21.445], [-3.883, 6.566, 21.452], [-4.594, 11.603, 23.046], [1.198, 5.825, 22.957], [-1.724, 8.746, 22.957], [0.55, 2.337, 24.287], [-2.334, 5.218, 24.146], [-5.219, 8.107, 24.302], [2.687, 4.543, 25.845], [-0.175, 7.374, 25.596], [-2.991, 10.252, 25.874]]}, "structure_relaxed_in_r2scan": {"lattice_angstrom": [[4.319, 4.319, 0.0], [-8.638, 8.638, 0.0], [-3.05, 5.231, 44.221]], "species": ["Ge", "Ge", "Ge", "Ba", "Ba", "Ba", "Ba", "Ba", "As", "As", "As", "In", "In", "Ba", "In", "Ba", "In", "As", "As", "As", "As", "In", "In", "In", "In", "As", "As", "As", "As", "In", "In", "In", "In", "As", "As", "As", "As", "In", "In", "In", "In", "As", "As", "As", "As", "In", "In", "In", "In", "As", "As", "As", "As", "In", "In", "In", "In", "As", "As", "As", "As", "In", "In", "In", "In", "As", "As", "As", "As", "Ba", "Ba", "In", "In", "In", "As", "As", "As", "Ba", "Ba", "Ba", "Ba", "Ba", "Ge", "Ge", "Ge", "Ge", "Ge", "Ge", "Ba", "Ba", "Ba", "Ba", "Ba", "Ba", "Ge", "Ge", "Ge", "Ge", "Ge", "Ge", "Ba", "Ba", "Ba", "Ba", "Ba", "Ba", "Ge", "Ge", "Ge"], "cartesian_positions_angstrom": [[0.463, 2.516, -17.932], [-5.387, 8.375, -17.903], [-2.457, 5.446, -17.732], [-3.306, 10.669, -16.29], [-0.326, 7.619, -16.223], [2.792, 4.564, -16.255], [-0.257, 3.606, -14.83], [-4.349, 7.674, -14.74], [-6.165, 10.451, -14.15], [1.425, 6.333, -13.809], [-1.655, 9.35, -13.765], [-3.218, 4.774, -13.366], [1.311, 2.052, -11.753], [-3.909, 10.772, -11.687], [-1.512, 1.972, -11.482], [-0.928, 6.642, -11.542], [-4.721, 6.461, -11.082], [-2.287, 4.156, -10.053], [-6.4, 8.689, -10.082], [2.148, 4.124, -10.093], [-2.102, 8.897, -9.797], [-0.058, 4.232, -8.513], [-8.599, 8.642, -8.491], [-4.302, 8.752, -8.346], [0.007, 8.588, -8.279], [-0.003, 2.132, -6.898], [-0.002, 6.371, -6.87], [-4.299, 6.519, -6.868], [-4.328, 10.882, -6.831], [-6.478, 6.478, -5.344], [2.16, 2.16, -5.344], [-2.16, 2.16, -5.344], [-2.16, 6.478, -5.344], [-6.478, 8.638, -3.818], [2.16, 4.319, -3.818], [-2.16, 4.319, -3.818], [-2.16, 8.638, -3.818], [-4.319, 4.319, -2.29], [-4.319, 8.638, -2.29], [4.319, 4.319, -2.29], [0.0, 4.319, -2.29], [-4.319, 6.478, -0.764], [-4.319, 10.797, -0.764], [0.0, 2.16, -0.764], [0.0, 6.478, -0.764], [-2.16, 2.16, 0.764], [-2.16, 6.478, 0.764], [-6.478, 6.478, 0.764], [2.16, 2.16, 0.764], [-2.16, 4.319, 2.29], [-2.16, 8.638, 2.29], [-6.478, 8.638, 2.29], [2.16, 4.319, 2.29], [4.319, 4.319, 3.818], [0.0, 4.319, 3.818], [0.0, 8.638, 3.818], [-4.319, 8.638, 3.818], [0.0, 2.16, 5.344], [0.0, 6.478, 5.344], [-4.319, 6.478, 5.344], [-4.319, 10.797, 5.344], [-6.535, 6.498, 6.878], [2.206, 2.134, 6.947], [2.206, 6.564, 6.836], [-2.201, 6.314, 6.794], [-2.271, 8.592, 8.384], [2.258, 4.354, 8.453], [-2.047, 4.261, 8.509], [-6.261, 8.659, 8.599], [-0.036, 6.467, 9.547], [-4.403, 6.105, 9.669], [0.11, 0.602, 9.888], [-3.981, 9.303, 10.377], [1.299, 3.224, 10.781], [-4.661, 11.499, 11.692], [0.687, 5.375, 12.313], [-3.634, 7.488, 12.355], [-6.55, 8.909, 13.066], [-1.594, 3.374, 13.155], [-0.92, 7.106, 14.369], [-3.186, 9.916, 14.466], [2.398, 4.028, 14.552], [0.19, 1.971, 15.903], [-2.728, 4.835, 16.0], [-5.451, 7.829, 16.114], [-7.925, 8.188, 16.561], [-2.289, 2.382, 16.53], [-5.097, 5.373, 16.681], [-5.815, 10.378, 18.128], [-0.115, 4.572, 18.072], [-2.916, 7.489, 18.182], [-0.717, 1.06, 19.314], [-3.578, 3.938, 19.337], [-6.493, 6.845, 19.37], [1.479, 3.241, 20.9], [-1.408, 6.125, 20.9], [-4.325, 9.024, 20.934], [-6.768, 9.44, 21.507], [-0.964, 3.67, 21.446], [-3.869, 6.57, 21.462], [-4.573, 11.614, 23.117], [1.226, 5.84, 23.018], [-1.71, 8.77, 23.019], [0.546, 2.339, 24.313], [-2.352, 5.192, 24.162], [-5.205, 8.097, 24.333], [2.676, 4.522, 25.886], [-0.192, 7.354, 25.628], [-3.014, 10.238, 25.91]]}}, {"contact_face": "(110)", "contact_strains_percent": [-0.1, -0.9], "area_angstrom2": 111.9, "formula": "As54Ba32Ge24In48", "electron_barrier_eV": -0.5, "hole_barrier_eV": 0.75, "interface_energy_J_per_m2": -0.41, "k_mesh": [4, 2, 1], "largest_force_eV_per_angstrom": 0.077, "relaxation_settled": true, "thickest_mixed_layer_angstrom": 0.0, "contact_atoms": 56, "contact_atoms_over_3.6_angstrom_from_the_semiconductors": 40, "structure_from_the_learned_potential": {"lattice_angstrom": [[8.638, 0.0, 0.0], [0.0, 12.957, 0.0], [2.194, 0.36, 42.936]], "species": ["Ge", "Ge", "Ge", "Ge", "Ge", "Ge", "Ge", "Ge", "Ba", "Ba", "Ba", "Ba", "Ba", "Ba", "Ba", "Ba", "As", "As", "As", "As", "As", "As", "In", "In", "In", "In", "In", "In", "As", "As", "As", "As", "As", "As", "In", "In", "In", "In", "In", "In", "As", "As", "As", "As", "As", "As", "In", "In", "In", "In", "In", "In", "As", "As", "As", "As", "As", "As", "In", "In", "In", "In", "In", "In", "As", "As", "As", "As", "As", "As", "In", "In", "In", "In", "In", "In", "As", "As", "As", "As", "As", "As", "In", "In", "In", "In", "In", "In", "As", "As", "As", "As", "As", "As", "In", "In", "In", "In", "In", "In", "As", "As", "As", "As", "As", "As", "In", "In", "In", "In", "In", "In", "As", "As", "As", "As", "As", "As", "Ba", "Ba", "Ba", "Ba", "Ba", "Ba", "Ba", "Ba", "Ge", "Ge", "Ge", "Ge", "Ge", "Ge", "Ge", "Ge", "Ba", "Ba", "Ba", "Ba", "Ba", "Ba", "Ba", "Ba", "Ge", "Ge", "Ge", "Ge", "Ge", "Ge", "Ge", "Ge", "Ba", "Ba", "Ba", "Ba", "Ba", "Ba", "Ba", "Ba"], "cartesian_positions_angstrom": [[6.467, 4.61, -17.968], [2.148, 4.609, -17.968], [2.144, 11.089, -17.71], [6.463, 11.089, -17.71], [8.62, 9.668, -17.253], [4.301, 9.668, -17.253], [8.628, 3.203, -17.278], [4.309, 3.203, -17.278], [4.308, 6.441, -16.427], [8.628, 6.441, -16.427], [2.16, 12.9, -14.562], [6.479, 12.9, -14.562], [6.473, 8.967, -14.378], [2.154, 8.967, -14.378], [6.482, 4.028, -14.388], [2.163, 4.027, -14.388], [4.318, 6.488, -13.287], [-0.001, 6.488, -13.287], [8.64, 2.027, -13.078], [4.321, 2.027, -13.078], [8.636, 10.902, -13.02], [4.316, 10.902, -13.02], [2.16, 6.473, -11.564], [6.478, 6.473, -11.564], [2.161, 2.055, -11.403], [6.48, 2.055, -11.403], [2.158, 10.878, -11.35], [6.477, 10.878, -11.351], [2.161, 4.318, -10.016], [6.48, 4.318, -10.016], [6.48, 8.61, -9.991], [2.161, 8.61, -9.991], [2.161, 12.962, -9.789], [6.48, 12.962, -9.789], [4.319, 4.337, -8.452], [8.638, 4.337, -8.452], [4.319, 8.606, -8.432], [8.638, 8.606, -8.432], [8.639, 0.001, -8.288], [4.32, 0.001, -8.288], [4.32, 2.203, -6.873], [4.32, 6.467, -6.892], [4.32, 10.751, -6.874], [0.001, 2.203, -6.873], [0.001, 6.467, -6.892], [0.001, 10.751, -6.874], [6.478, 10.797, -5.344], [6.478, 2.16, -5.344], [6.478, 6.478, -5.344], [2.16, 10.797, -5.344], [2.16, 2.16, -5.344], [2.16, 6.478, -5.344], [6.478, 0.0, -3.818], [6.478, 4.319, -3.818], [6.478, 8.638, -3.818], [2.16, 0.0, -3.818], [2.16, 4.319, -3.818], [2.16, 8.638, -3.818], [0.0, 8.638, -2.29], [0.0, 0.0, -2.29], [0.0, 4.319, -2.29], [4.319, 8.638, -2.29], [4.319, 0.0, -2.29], [4.319, 4.319, -2.29], [0.0, 10.797, -0.764], [0.0, 2.16, -0.764], [0.0, 6.478, -0.764], [4.319, 10.797, -0.764], [4.319, 2.16, -0.764], [4.319, 6.478, -0.764], [2.16, 6.478, 0.764], [2.16, 10.797, 0.764], [2.16, 2.16, 0.764], [6.478, 6.478, 0.764], [6.478, 10.797, 0.764], [6.478, 2.16, 0.764], [2.16, 8.638, 2.29], [2.16, 0.0, 2.29], [2.16, 4.319, 2.29], [6.478, 8.638, 2.29], [6.478, 0.0, 2.29], [6.478, 4.319, 2.29], [4.319, 4.319, 3.818], [4.319, 8.638, 3.818], [4.319, 0.0, 3.818], [0.0, 4.319, 3.818], [0.0, 8.638, 3.818], [0.0, 0.0, 3.818], [4.319, 6.478, 5.344], [4.319, 10.797, 5.344], [4.319, 2.16, 5.344], [0.0, 6.478, 5.344], [0.0, 10.797, 5.344], [0.0, 2.16, 5.344], [6.478, 2.146, 6.853], [6.478, 6.498, 6.854], [6.478, 10.811, 6.866], [2.158, 2.146, 6.853], [2.159, 6.498, 6.854], [2.159, 10.811, 6.866], [2.158, 4.319, 8.338], [6.477, 4.319, 8.338], [6.477, 8.658, 8.424], [2.158, 8.657, 8.424], [6.478, 12.956, 8.443], [2.159, 12.956, 8.443], [4.317, 4.304, 9.826], [8.636, 4.304, 9.826], [8.636, 8.659, 9.94], [4.317, 8.659, 9.94], [4.318, 0.026, 9.966], [8.636, 0.026, 9.966], [4.32, 6.393, 11.505], [8.639, 6.393, 11.505], [4.322, 2.274, 11.575], [0.003, 2.274, 11.575], [4.312, 10.797, 11.712], [8.631, 10.797, 11.713], [2.164, 0.303, 12.898], [6.483, 0.303, 12.898], [2.163, 8.294, 12.874], [6.482, 8.294, 12.874], [2.157, 4.392, 12.994], [6.476, 4.391, 12.994], [4.353, 10.807, 14.849], [0.034, 10.807, 14.85], [0.03, 1.061, 15.759], [4.349, 1.061, 15.759], [0.014, 7.581, 15.704], [4.333, 7.581, 15.704], [6.494, 6.154, 16.173], [2.175, 6.154, 16.173], [2.189, 12.614, 16.446], [6.508, 12.614, 16.446], [6.504, 2.916, 17.552], [6.499, 9.278, 17.802], [2.185, 2.916, 17.552], [2.18, 9.278, 17.802], [4.344, 12.83, 19.07], [4.337, 6.324, 18.927], [0.025, 12.83, 19.07], [0.018, 6.324, 18.928], [4.341, 9.53, 20.404], [4.344, 3.044, 20.37], [0.022, 9.53, 20.404], [0.025, 3.044, 20.37], [6.5, 8.07, 20.994], [6.503, 1.612, 21.021], [2.181, 8.07, 20.994], [2.184, 1.612, 21.021], [6.5, 4.773, 22.334], [6.497, 11.285, 22.469], [2.182, 4.773, 22.334], [2.178, 11.285, 22.469], [4.344, 1.727, 23.84], [4.338, 8.328, 23.59], [0.026, 1.727, 23.84], [0.019, 8.328, 23.59]]}, "structure_relaxed_in_r2scan": {"lattice_angstrom": [[8.638, 0.0, 0.0], [0.0, 12.957, 0.0], [2.188, 0.409, 42.951]], "species": ["Ge", "Ge", "Ge", "Ge", "Ge", "Ge", "Ge", "Ge", "Ba", "Ba", "Ba", "Ba", "Ba", "Ba", "Ba", "Ba", "As", "As", "As", "As", "As", "As", "In", "In", "In", "In", "In", "In", "As", "As", "As", "As", "As", "As", "In", "In", "In", "In", "In", "In", "As", "As", "As", "As", "As", "As", "In", "In", "In", "In", "In", "In", "As", "As", "As", "As", "As", "As", "In", "In", "In", "In", "In", "In", "As", "As", "As", "As", "As", "As", "In", "In", "In", "In", "In", "In", "As", "As", "As", "As", "As", "As", "In", "In", "In", "In", "In", "In", "As", "As", "As", "As", "As", "As", "In", "In", "In", "In", "In", "In", "As", "As", "As", "As", "As", "As", "In", "In", "In", "In", "In", "In", "As", "As", "As", "As", "As", "As", "Ba", "Ba", "Ba", "Ba", "Ba", "Ba", "Ba", "Ba", "Ge", "Ge", "Ge", "Ge", "Ge", "Ge", "Ge", "Ge", "Ba", "Ba", "Ba", "Ba", "Ba", "Ba", "Ba", "Ba", "Ge", "Ge", "Ge", "Ge", "Ge", "Ge", "Ge", "Ge", "Ba", "Ba", "Ba", "Ba", "Ba", "Ba", "Ba", "Ba"], "cartesian_positions_angstrom": [[6.47, 4.585, -17.986], [2.151, 4.585, -17.986], [2.147, 11.092, -17.702], [6.466, 11.092, -17.702], [8.626, 9.67, -17.244], [4.307, 9.67, -17.244], [8.63, 3.21, -17.26], [4.311, 3.21, -17.26], [4.313, 6.461, -16.4], [8.632, 6.46, -16.4], [2.161, 12.9, -14.595], [6.48, 12.9, -14.595], [6.474, 8.962, -14.418], [2.155, 8.962, -14.418], [6.477, 4.046, -14.424], [2.158, 4.046, -14.424], [4.318, 6.504, -13.223], [-0.001, 6.504, -13.223], [8.638, 2.024, -13.05], [4.319, 2.024, -13.05], [8.637, 10.919, -12.998], [4.318, 10.919, -12.998], [2.159, 6.483, -11.562], [6.478, 6.483, -11.562], [2.16, 2.062, -11.423], [6.479, 2.062, -11.423], [2.158, 10.884, -11.372], [6.477, 10.884, -11.372], [2.16, 4.322, -10.006], [6.479, 4.322, -10.006], [6.478, 8.623, -9.978], [2.159, 8.623, -9.978], [2.16, 12.967, -9.793], [6.478, 12.967, -9.793], [4.319, 4.339, -8.466], [8.638, 4.339, -8.466], [4.319, 8.61, -8.445], [8.638, 8.61, -8.445], [8.638, 0.003, -8.308], [4.319, 0.003, -8.308], [4.319, 2.207, -6.865], [4.319, 6.47, -6.884], [4.319, 10.755, -6.865], [0.0, 2.207, -6.865], [-0.0, 6.47, -6.884], [-0.0, 10.755, -6.864], [6.478, 10.797, -5.344], [6.478, 2.16, -5.344], [6.478, 6.478, -5.344], [2.16, 10.797, -5.344], [2.16, 2.16, -5.344], [2.16, 6.478, -5.344], [6.478, 0.0, -3.818], [6.478, 4.319, -3.818], [6.478, 8.638, -3.818], [2.16, 0.0, -3.818], [2.16, 4.319, -3.818], [2.16, 8.638, -3.818], [0.0, 8.638, -2.29], [0.0, 0.0, -2.29], [0.0, 4.319, -2.29], [4.319, 8.638, -2.29], [4.319, 0.0, -2.29], [4.319, 4.319, -2.29], [0.0, 10.797, -0.764], [0.0, 2.16, -0.764], [0.0, 6.478, -0.764], [4.319, 10.797, -0.764], [4.319, 2.16, -0.764], [4.319, 6.478, -0.764], [2.16, 6.478, 0.764], [2.16, 10.797, 0.764], [2.16, 2.16, 0.764], [6.478, 6.478, 0.764], [6.478, 10.797, 0.764], [6.478, 2.16, 0.764], [2.16, 8.638, 2.29], [2.16, 0.0, 2.29], [2.16, 4.319, 2.29], [6.478, 8.638, 2.29], [6.478, 0.0, 2.29], [6.478, 4.319, 2.29], [4.319, 4.319, 3.818], [4.319, 8.638, 3.818], [4.319, 0.0, 3.818], [0.0, 4.319, 3.818], [0.0, 8.638, 3.818], [0.0, 0.0, 3.818], [4.319, 6.478, 5.344], [4.319, 10.797, 5.344], [4.319, 2.16, 5.344], [0.0, 6.478, 5.344], [0.0, 10.797, 5.344], [0.0, 2.16, 5.344], [6.479, 2.141, 6.872], [6.478, 6.495, 6.873], [6.478, 10.808, 6.887], [2.16, 2.141, 6.872], [2.16, 6.495, 6.873], [2.16, 10.808, 6.887], [2.16, 4.317, 8.341], [6.479, 4.317, 8.341], [6.481, 8.652, 8.417], [2.162, 8.652, 8.417], [6.481, 12.955, 8.437], [2.162, 12.955, 8.437], [4.32, 4.294, 9.847], [8.639, 4.294, 9.847], [8.641, 8.66, 9.949], [4.322, 8.66, 9.949], [4.322, 0.01, 9.978], [8.641, 0.01, 9.978], [4.322, 6.402, 11.478], [8.641, 6.402, 11.478], [4.322, 2.25, 11.546], [0.003, 2.25, 11.546], [4.33, 10.79, 11.663], [8.649, 10.79, 11.663], [2.166, 0.293, 12.939], [6.485, 0.293, 12.939], [2.168, 8.282, 12.921], [6.486, 8.282, 12.921], [2.158, 4.394, 13.002], [6.477, 4.394, 13.002], [4.327, 10.78, 14.831], [0.008, 10.78, 14.831], [0.017, 1.042, 15.735], [4.336, 1.042, 15.735], [0.015, 7.574, 15.701], [4.334, 7.574, 15.701], [6.493, 6.143, 16.163], [2.174, 6.143, 16.163], [2.175, 12.617, 16.461], [6.494, 12.617, 16.461], [6.498, 2.939, 17.546], [6.494, 9.292, 17.766], [2.179, 2.939, 17.546], [2.176, 9.292, 17.766], [4.337, 12.813, 19.07], [4.336, 6.297, 18.905], [0.018, 12.813, 19.07], [0.017, 6.297, 18.905], [4.336, 9.525, 20.419], [4.338, 3.052, 20.394], [0.017, 9.525, 20.419], [0.019, 3.052, 20.394], [6.495, 8.093, 21.004], [6.498, 1.62, 21.013], [2.176, 8.093, 21.004], [2.179, 1.62, 21.013], [6.498, 4.807, 22.347], [6.497, 11.327, 22.498], [2.179, 4.807, 22.347], [2.178, 11.327, 22.498], [4.34, 1.73, 23.852], [4.337, 8.336, 23.652], [0.021, 1.73, 23.852], [0.018, 8.336, 23.652]]}}], "notes_on_the_results": {"notes": ["in cells 1 and 2 the two interfaces together are rich in the semiconductor's anions, as the search could choose among a face's endings and add atoms; a real contact with fewer to draw on could have another barrier", "at electron barriers under 0.11 eV the Fermi level is inside r²SCAN's own conduction band, whose electrons may hold the barrier up", "in 1 of its 2 cells the two crystals have mixed, so the interface isn't abrupt: the barrier there is that of the mixed layer found, and not of the contact's own crystal and face, and the interface energy includes the heat of that reaction, as far as this thin cell and short search let it go", "the search could add or remove atoms at the chemical potentials given, as if from a reservoir, and the interface energy includes what that gained; had the two crystals been their only source, with pure elements left over, the same cells would give 0.09 J/m², or less if those elements reacted in turn"]}, "run_times": ["structure search with the learned potential PET-MAD, 2 runs (109 to 158 atoms): 356 to 440 s each on 16 vCPUs (Intel Xeon).", "r²SCAN relaxation in our DFT code (109 atoms): 119 s on 16 vCPUs (AMD EPYC).", "r²SCAN single point in our DFT code (109 atoms): 351 s on 16 vCPUs (AMD EPYC).", "r²SCAN relaxation in our DFT code (158 atoms): 141 s on 60 vCPUs (Intel Xeon).", "r²SCAN single point in our DFT code (158 atoms): 97 s on 60 vCPUs (AMD EPYC)."]}